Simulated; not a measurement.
{"formula": "Ba8BiP4", "space_group": "F-43m", "property": "relaxed structure and formation energy", "method": {"name": "r²SCAN+rVV10", "program": "dft"}, "notes": ["A learned potential took the relaxation's first steps, and DFT finished it. No distortion of lower symmetry was looked for, except any that an order of spins or orbitals brings, so the crystal may be unstable against one.", "The values with spin–orbit coupling rest on a further run, with no atom moved and the spins started along c. All the others leave it out.", "Without spin–orbit coupling, which lowers free atoms of Tl, Pb, Bi and Po, the cohesive energy is too high.", "A label such as Ba1 counts that element's sites, in the structure's order.", "The formation energy is relative to bcc Ba, rhombohedral Bi and black P (measured enthalpies usually start from red P or else from white P, which lies higher).", "Our list of phases has no other structure of this formula, so none was compared.", "Its gap is called direct or indirect in the zone of the magnetic cell, which is twice as large as the crystal's primitive cell and folds its bands.", "Without spin–orbit coupling, the gap in r²SCAN+rVV10 of a compound of Pb, Bi or Po can be far wider than the real one, as it is in PbTe and Bi₂Te₃.", "r²SCAN+rVV10 can choose the wrong magnetic order, or give one to a crystal that really has none."], "structure": {"cell": {"a": 13.562}, "sites": [["Ba", "16e", 0.1424, 0.1424, 0.1424], ["Ba", "16e", 0.6116, 0.6116, 0.6116], ["Bi", "4a", 0, 0, 0], ["P", "16e", 0.3784, 0.3784, 0.3784]], "relaxed_in": "r²SCAN+rVV10", "before_relaxation": {"source": "a calculated one from the Alexandria database", "space_group": "F-43m", "cell": {"a": 13.693}, "sites": [["Ba", "16e", 0.1424, 0.1424, 0.1424], ["Ba", "16e", 0.6107, 0.6107, 0.6107], ["Bi", "4a", 0, 0, 0], ["P", "16e", 0.3784, 0.3784, 0.3784]]}}, "values": {"formation_energy_eV_per_atom": -1.092, "energy_above_hull_meV_per_atom": 135, "cohesive_energy_eV_per_atom": 3.75, "band_gap_eV": 0.56, "gap_is_direct": false, "least_direct_gap_eV": 0.7, "density_g_per_cm3": 3.81, "volume_Å3_per_atom": 47.97, "magnetic_order": "antiferromagnetic", "kind_of_order_is_decided_in_this_method": true, "net_moment_μB_per_formula_unit": 0.0, "formation_energy_with_spin_orbit_eV_per_atom": -1.094, "band_gap_with_spin_orbit_eV": 0.48, "dimensions_of_bonding": 3, "is_polar": false, "nearest_neighbours_Å": {"Ba–P": 3.17, "Ba–Bi": 3.34}, "neighbours": {"Ba1": "3 P at 3.23 Å and 1 Bi at 3.34 Å [BaP₃Bi tetrahedron, angles 100 to 118°]", "Ba2": "3 P at 3.17 Å [BaP₃, with angles of 95°]", "Bi": "4 Ba at 3.34 Å [tetrahedron]", "P": "6 Ba (3 at 3.17 and 3 at 3.23 Å) [PBa₆ octahedron, angles 80 to 98°]"}, "lowest_mixture_of_other_formulas": [{"formula": "Ba5BiP2", "space_group": "I4/mcm", "share_of_atoms": 0.615, "formation_energy_eV_per_atom": -1.207, "structure_is_by_analogy": true}, {"formula": "Ba3P2", "space_group": "I-42d", "share_of_atoms": 0.385, "formation_energy_eV_per_atom": -1.259, "structure_is_from": "the Materials Project"}], "energy_above_that_mixture_meV_per_atom": 135}, "notes_on_the_results": {"notes": ["The hull is built from a list of measured and predicted phases of these elements, in the same method. Most of those were relaxed by a learned potential and then loosely by DFT, which in a few left the potential's cell as it was. Unlike the crystal, the competing phases and elements weren't searched for opposed orders of spins that no one atom holds, which could lower some of them.", "Through its 3 P, each Ba shares edges with 3 Ba, and corners with 9 Ba (Ba–P–Ba 98 to 176°). That count leaves out Bi.", "Each spin is spread over several atoms or lies between them. The spin density's absolute value adds up to 0.99 μB per formula unit, and the moments within atomic spheres, without their signs, to 0.13. The state that counts as parallel spins has a net moment of 1.00 μB per formula unit.", "Spin–orbit coupling changes the gap by at most a third, and on average narrows the direct gaps by under a third of the least one, so the bands are taken not to be inverted by it."], "on_the_method": {"known_error": "On compounds with a large volume per atom in our tests, it missed measured formation enthalpies by 0.06 eV per atom and volumes by 1.7% on average. Its competing phases and elements may have used any of our builds. Put on one zero, their energies agreed within 0.13 meV per atom in nine of ten, but about one magnetic run in fifty ended in another state."}}, "run_times": {"relaxation_and_ground_state": ["The learned potential PET-MAD, first guess at the structure, which DFT may not use (13 atoms): 10 s on 4 vCPUs (AMD EPYC).", "r²SCAN+rVV10 single point, 5 runs (13 atoms): from 11 s (3×3×3 k-mesh, light settings) to 40 s (16 k-points, spin-polarised) on 4 vCPUs (Intel Xeon), summing to 2.1 min.", "r²SCAN+rVV10 single point, 2 runs (26 atoms, 32 k-points, spin-polarised, light settings): 18 to 23 s each on 16 vCPUs (Intel Xeon).", "r²SCAN+rVV10 relaxation, 4 runs (13 atoms): from 11 s (4×4×4 k-mesh, 2 steps) to 25 s (4×4×4 k-mesh, spin-polarised, 2 steps) on 16 vCPUs (Intel Xeon), summing to 69 s.", "r²SCAN+rVV10 relaxation (13 atoms, 3×3×3 k-mesh, 5 steps): 43 s on 4 vCPUs (Intel Xeon).", "r²SCAN+rVV10 single point, 12 runs (spin-polarised): from 17 s (26 atoms, 4 k-points, light settings) to 10 min (26 atoms, 108 k-points) on 4 vCPUs (Intel Xeon), summing to 33 min.", "r²SCAN+rVV10 relaxation (26 atoms, 32 k-points, spin-polarised, 2 steps): 67 s on 16 vCPUs (Intel Xeon).", "r²SCAN+rVV10 single point with band energies, 3 runs (26 atoms, 32 k-points, spin-polarised): from 60 s to 2.8 min (both of those: bands at 26 k-points) on 16 vCPUs (Intel Xeon), summing to 5.1 min.", "r²SCAN+rVV10 single point with band energies (26 atoms, 16 k-points, bands at 8 k-points, spin-polarised): 2.2 min on 4 vCPUs (Intel Xeon).", "r²SCAN+rVV10+SOC single point with band energies, 2 runs (26 atoms, 16 k-points): 31 min (bands at 8 k-points) and 4.5 h (with a search for the band edges over many further k-points) on 16 vCPUs (Intel Xeon).", "Together these used 84 vCPU-hours."]}}